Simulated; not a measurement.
{"formula": "BaCeBr6", "space_group": "Cc", "property": "relaxed structure and formation energy", "method": {"name": "r²SCAN+rVV10", "program": "dft", "known_error": "On compounds with a large volume per atom in our tests, it missed measured formation enthalpies by 0.06 eV per atom and volumes by 1.7% on average. Its competing phases and elements may have used any of our builds. Put on one zero, their energies agreed within 0.13 meV per atom in nine of ten, but about one magnetic run in fifty ended in another state."}, "notes": ["The hull is built from a list of measured and predicted phases of these elements, in the same method. Most of those were relaxed by a learned potential and then loosely by DFT, which in a few left the potential's cell as it was.", "A label such as Br1 counts that element's sites, in the structure's order.", "The formation energy is relative to bcc Ba, fcc Ce and solid Br₂.", "r²SCAN leaves the 4f electron of trivalent Ce at the Fermi level, which can make an insulator a metal. A partly filled 4f shell has several states in r²SCAN, and a calculation can end in one that is up to 0.1 eV per atom above the lowest.", "The gap of a halide in r²SCAN+rVV10 is typically 25 to 35% too narrow, by our tests."], "caution": "Some of these results are doubtful; see the notes after them.", "values": {"formation_energy_eV_per_atom": -2.003, "energy_above_hull_meV_per_atom": 52, "cohesive_energy_eV_per_atom": 3.94, "band_gap_eV": 1.31, "gap_is_direct": true, "least_direct_gap_eV": 1.31, "density_g_per_cm3": 4.19, "volume_Å3_per_atom": 37.45, "magnetic_order": "none", "dimensions_of_bonding": 3, "is_polar": true, "nearest_neighbours_Å": {"Ce–Br": 2.75, "Ba–Br": 3.19}, "neighbours": {"Ba": "7 Br at 3.19 to 3.45 Å", "Ce": "6 Br at 2.75 to 2.85 Å [CeBr₆ octahedron, angles 84 to 99°]", "Br1, Br2, Br3, Br5 and Br6": "1 Ce at 2.75 to 2.80 Å and 1 Ba at 3.19 to 3.29 Å", "Br4": "1 Ce at 2.85 Å and 2 Ba at 3.43 and 3.45 Å"}, "lowest_mixture_of_other_formulas": [{"formula": "CeBr4", "space_group": "I4_1/a", "share_of_atoms": 0.625, "formation_energy_eV_per_atom": -1.754, "structure_is_by_analogy": true}, {"formula": "BaBr2", "space_group": "Pnma", "share_of_atoms": 0.375, "formation_energy_eV_per_atom": -2.556, "structure_is_from": "the Materials Project"}], "energy_above_that_mixture_meV_per_atom": 52}, "structure": {"cell": {"a": 7.707, "b": 12.979, "c": 12.223, "beta": 101.42}, "sites": [["Ba", "4a", 0, 0.082, 0], ["Ce", "4a", 0.0268, 0.4178, 0.0895], ["Br", "4a", 0.1851, 0.2959, 0.9471], ["Br", "4a", 0.0766, 0.4139, 0.4567], ["Br", "4a", 0.2002, 0.1241, 0.4535], ["Br", "4a", 0.3751, 0.449, 0.2166], ["Br", "4a", 0.3529, 0.0589, 0.1969], ["Br", "4a", 0.4581, 0.257, 0.7009]], "relaxed_in": "r²SCAN+rVV10", "before_relaxation": {"source": "a guess, made by putting other elements into another crystal's structure, and relaxing or resizing it with learned potentials", "space_group": "Cc", "cell": {"a": 8.155, "b": 13.828, "c": 13.912, "beta": 102.82}, "sites": [["Ba", "4a", 0, 0.0812, 0], ["Ce", "4a", 0.0046, 0.4179, 0.0092], ["Br", "4a", 0.1049, 0.2724, 0.8941], ["Br", "4a", 0.1078, 0.4398, 0.3919], ["Br", "4a", 0.1797, 0.0813, 0.3881], ["Br", "4a", 0.3287, 0.4324, 0.1301], ["Br", "4a", 0.3812, 0.0543, 0.1235], ["Br", "4a", 0.425, 0.2332, 0.6248]]}}, "notes_on_the_results": {"notes": ["DFT reaches this structure both by itself and after a learned potential has taken the relaxation's first steps. No distortion of lower symmetry was looked for, except any that an order of spins or orbitals brings, so the crystal may be unstable against one.", "The crystal's relaxation moved far from the starting structure.", "Through its 7 Br, Ba shares edges with 3 Ce, and corners with 2 Ba and 1 Ce. Through its 6 Br, Ce shares edges with 3 Ba, and a corner with 1 Ba.", "The crystal's strongest bonds, judged by their lengths, formed layers before its relaxation, and now form a three-dimensional network. A bond that joins them, Ba–Br, has shortened from 5.03 to 3.43 Å.", "No moments survive from a start with parallel spins.", "The band gap is direct, at Γ.", "Its Ce comes out tetravalent, with no moment, which is doubtful in a compound without N, O, F or Cl: in our tests Ce was trivalent in all 30 such compounds that had a gap and a measured structure, though most of their formulas ask for that. So the real crystal, if it exists, may have moments on Ce, and then a narrower gap or none, whatever the method's usual error."]}, "run_times": {"relaxation_and_ground_state": ["The learned potential PET-MAD, first guess at the structure, which DFT may not use (16 atoms): 12 s on 4 vCPUs (AMD EPYC).", "r²SCAN+rVV10 single point (16 atoms, 18 k-points, spin-polarised): 11 s on 16 vCPUs (AMD EPYC).", "r²SCAN+rVV10 single point (16 atoms, 12 k-points, spin-polarised): 50 s on 4 vCPUs (Intel Xeon).", "r²SCAN+rVV10 relaxation, 4 runs (16 atoms): from 7 s (12 k-points, 2 steps) to 18 s (12 k-points, 8 steps) on 16 vCPUs, summing to 58 s.", "r²SCAN+rVV10 single point with band energies (16 atoms, 18 k-points, bands at 51 k-points): 17 s on 16 vCPUs (AMD EPYC).", "r²SCAN+rVV10 single point with band energies (16 atoms, 18 k-points, bands at 5 k-points): 26 s on 4 vCPUs (Intel Xeon).", "Together these used 29 vCPU-minutes."]}}